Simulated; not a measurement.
{"formula": "KCuGaF6", "space_group": "Pnma", "property": "magnetic ground state among collinear orders", "method": {"name": "r²SCAN+U (U = 3 eV on Cu)", "program": "dft", "known_error": "It can choose the wrong order, or give one to a crystal that really has none, and on three antiferromagnets of divalent Cu in our tests, r²SCAN with a U made the strongest coupling 1.3 to 1.9 times the measured one. Its competing phases and elements may have used any of our builds. Put on one zero, their energies agreed within 0.13 meV per atom in nine of ten, but about one magnetic run in fifty ended in another state."}, "notes": ["The moments are spins alone, and a site's is that within a sphere whose radius is about 0.4 of its atom's shortest bond.", "A measured crystal that otherwise matches it is reported with a distortion to a lower symmetry, which the calculated one lacks.", "In our tests on five chlorides and bromides, the gap in r²SCAN with a U was up to 1.5 eV too narrow. We have tested no fluoride, whose gap may be several eV too narrow."], "caution": "Some of these results are doubtful; see the notes after them.", "values": {"magnetic_order": "antiferromagnetic", "kind_of_order_is_decided_in_this_method": true, "net_moment_μB_per_formula_unit": 0.0, "site_moments_μB": {"Cu": [0.81, -0.81]}, "list_of_orders": [{"order": "spins opposed in all of the Cu–Cu pairs at 3.36 Å, half at 6.19 Å and none at 6.69 Å", "energy_meV_per_magnetic_atom": -8.2}, {"order": "the ground state's order (spins opposed in all of the Cu–Cu pairs at 3.36 Å, none at 6.19 Å and none at 6.69 Å)", "energy_meV_per_magnetic_atom": -8.2}, {"order": "spins opposed in all of the Cu–Cu pairs at 3.36 Å, all at 6.19 Å and none at 6.69 Å", "energy_meV_per_magnetic_atom": -8.1}, {"order": "spins opposed in half of the Cu–Cu pairs at 3.36 Å, half at 6.19 Å and none at 6.69 Å", "energy_meV_per_magnetic_atom": -4.1}, {"order": "parallel spins", "energy_meV_per_magnetic_atom": 0}]}, "structure": {"cell": {"a": 6.703, "b": 7.288, "c": 9.821}, "sites": [["K", "4c", 0.0005, 0.25, 0.3856], ["Cu", "4c", 0.1787, 0.25, 0.7369], ["Ga", "4a", 0, 0, 0], ["F", "4c", 0.0834, 0.25, 0.0219], ["F", "4c", 0.4193, 0.25, 0.834], ["F", "8d", 0.1129, 0.5035, 0.8249], ["F", "8d", 0.2479, 0.5665, 0.0722]], "relaxed_in": "r²SCAN+U (U = 3 eV on Cu)", "starting_structure": "a measured one from the Crystallography Open Database"}, "ground_state": {"method": "r²SCAN+U", "program": "dft", "energy_above_hull_meV_per_atom": 0}, "notes_on_the_results": {"notes": ["By their coarse meshes of k-points, the list's energies can be several meV off.", "The crystal's relaxation began in space group P2_1/c with 36 atoms in the primitive cell, and ended within 0.03 Å of the higher symmetry of space group Pnma.", "Spins are opposed in all of the Cu–Cu pairs at 3.36 Å. The spins form (100) layers 1.0 to 2.4 Å apart, two up and two down.", "This is the lowest state found from 13 collinear starts. The list's distances and energies, per Cu, are from rougher runs with fewer k-points, on the structure relaxed from parallel spins. With the two compared states relaxed and with the full k-points, this state lies 8.4 meV per Cu below parallel spins. The list leaves out further states, from −4.0 up.", "The electrons with a U may settle in several states, and this is the lowest that a search found in this cell."]}}